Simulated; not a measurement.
{"film": "amorphous In–Zn oxide (In:Zn = 5:1)", "defect": "one added H", "series": "Added H atoms in amorphous In–Zn oxide (In:Zn = 5:1), from site to site", "method": "Plane-wave PAW DFT in our DFT code, at the one k-point (¼, ¼, ¼) and at the film's own fixed lattice. r²SCAN found the structures, with the middle of a smooth cutoff at 330 eV in the searches and then at 540 eV. HSE06, DD-PBE0 and HISS are single points at those structures, at 510 eV. DD-PBE0 has 1/ε∞ = 0.244 of exact exchange, by the film's calculated ε∞, and HISS is a double range-separated hybrid. An even number of electrons was relaxed without spin, and then tested for a lower magnetic state in r²SCAN, but in the hybrids only at saddles with a narrow gap. \"HSE06, relaxed\" is no single point, but has each structure converged again in HSE06. At each charge DFT relaxed starting structures about the site, and for a full shell that stayed there a learned potential proposed more. The lowest form at the site was taken, which needn't be the lowest in the cell. Where hops were searched, it then settled, step by step, into any lower minimum that it reaches with its electrons kept, either over less than 0.2 eV or, if that minimum is no hop away, by a way no higher than its lowest hop. Values are for the settled form unless they say otherwise. H was searched throughout one sphere, of radius 3.5 Å about an O, so its forms lie at different places. At +1 it's a hydroxyl. At −1 it was searched as H⁻ on metal, and separately as a hydroxyl beside two electrons that metals trap within 4.2 Å of the H, and a level takes the lower of those in each method unless it says otherwise. That second search mostly began by drawing two metals together as the O between them made way. It had no learned potential, hops or settling, so how fast its form arises is unknown, and charge 0 wasn't started from it. A hop moves an O or H by over 1.5 Å to another site, or changes what an H is bonded to. It keeps any trapped electrons at every minimum and saddle on its way, and in r²SCAN has a barrier back of at least 0.15 eV. Its barrier is r²SCAN's highest saddle over the start, with no zero-point energy or correction for images. Where it has several, those within 0.1 eV of that one were tested too, and some lower ones, as where its prefactor is large. Its rate adds the waiting time over any of them that lengthens the wait by a quarter or more in some method. An untested one may still be the slowest. A rate is along that one way, and counts no time in any minimum but the start. A hop's end may fall further. A single hop may be undone, so these aren't the activation energies of diffusion. Climbing-image nudged elastic bands (NEBs) ran towards the likeliest neighbouring minima. A saddle was sought at each hump, and any that converged was relaxed down both sides, until saddles, or NEBs with no hump, joined the two ends, or a few rounds had run. The lowest hops found are given, with each sort of end in turn. Rates are from harmonic transition-state theory with quantum modes and no thermal expansion, times Skodje and Truhlar's tunnelling factor for a parabolic barrier. A prefactor is one saddle's rate divided by exp(−barrier/kT), so it includes the zero-point energy, which the barrier leaves out. Every method's rate has r²SCAN's prefactor, in which any other mode within 15 cm⁻¹ of zero counts as 15. The modes are the whole cell's, at the lower cutoff. Structures and charges are r²SCAN's. In, Ga and Zn count as bonded to O within 2.65, 2.35 and 2.5 Å, and to H within 2.45, 2.2 and 2.25. A bond to O is broken or made if it passes that by 0.15 Å on both sides. Coordinates are in Å from the O, the vacant site, the H or the middle of two H.", "film's_making": "The film is modelled by 7 cubic, periodic and stoichiometric cells of 174 atoms, with no surface and no hydrogen of their own. A learned potential cooled each from a melt, at 30 K/ps from 1,900 to 700 K, at no pressure. Most compositions were cooled more slowly, but those like this one then tend to crystallise. 1 more of this film's cells was dropped for beginning to crystallise. r²SCAN relaxed the cells to zero pressure, though a cube keeps a shear stress of about 1 GPa, and aged them: it put a vacancy (neutral, and +2) or a proton at each O, or a hydride beside each metal atom, relaxed, undid that and relaxed again, and kept any form that was over 0.04 eV lower with no O–O or metal–metal bond. A wider search can still find lower ones. A sputtered or ALD film isn't made so, and its structure may differ.", "known_errors": "At 34 sites r²SCAN's search was repeated with twice the effort and another seed. Of their 50 lowest barriers, 37 stayed within 0.05 eV. The rest moved by a median of 24%, and three several-fold, mostly as the defect began in another form. At the full cutoff and with opposite finite differences, 12 hops' r²SCAN prefactors moved by 0.08 of a decade (root mean square; 20%), but the harmonic approximation itself wasn't tested. Converged again in cells eight times as large, in r²SCAN at the lower cutoff, 61 barriers moved by 0.10 eV (root mean square; 12% of their mean), and most where the defect rearranges the film widely. Nine more had saddles whose filled level lay over r²SCAN's conduction edge or within 0.3 eV of it, and at least four of those ionised. Even with their electrons kept at the defect, the nine fell by 25% on average (17% in HSE06 at those structures), and two by over 75%. At the same structures, 31 r²SCAN barriers differed in VASP by 0.05 eV (root mean square; 6%). Against the RPA at the same structures, 36 barriers of defects with H were on average 12% lower in r²SCAN, and 7 to 8% in HSE06 and DD-PBE0, while HISS's scattered by 12%. For 24 of bare vacancies, the root mean square difference was 5% in HSE06 and DD-PBE0, 10% in r²SCAN and 14% in HISS. ", "lab_check": "We found no measurement of single hops in a film, or of H⁻'s, so only H⁺'s long-range diffusion was tested. For H⁺ in crystalline In₂O₃, HSE06's diffusivity at 450 °C was 6 times the measured one, within our bar of 30 times, but its activation energy was 44% (0.21 eV) too high, which misses our bar of 25%. In amorphous InGaZnO₄, HSE06's diffusivity (a geometric mean of eight cells) was off from four measured ones by a factor of 12 (from the logarithms' root mean square), within the bar of 30, being about 12 times too low at 100 °C and 19 times too high at 400. Its activation energy was 54% (0.44 eV) over the slope through those four, which misses the bar of 25%, and the other methods' were 46 to 68% over. The search was widened after the first comparison, in which HSE06 had a factor of 14 and 61%. The four are from one study, by way of a later paper's figure, of films rich in H whose ratio we took to be 1:1:1, and don't lie on one line: deuterium's slope up to 200 °C is 0.89 eV, and H's from 300 °C is 1.29. In crystalline ZnO, where we set no bar as measured slopes disagree, HSE06's diffusivity at 300 °C was about 85 times two measured ones, which traps may lower. Models of films' anneals and transistors' drift that were built on like calculations have missed their tests against measurements.", "cell": {"atoms": "In60 Zn12 O102", "side_Å": 13.24, "film's_density_g/cm³": 6.63}, "site": "cell 3, site 94, an O that was chosen at random, apart from its cell's others", "charges": [{"charge": "+1", "start": {"hydrogen_is": "a hydroxyl", "hydrogen": [{"nearest_O_Å": 0.968, "next_O_Å": 2.17, "between_those_O_Å": 2.67, "nearest_O's_metals": "Zn at 2.01 Å (4 O), In at 2.17 Å (5 O)", "Bader_charge_e": 0.58}]}, "search": "15 relaxations at neighbouring places, 34 NEBs and 38 saddles, after pooling with another search in this cell", "hops": [{"hop": "the proton moves to another O", "saddles_on_the_way": 2, "H_moves_Å": [1.23], "film's_change": {"furthest_move": "O by 1.23 Å", "move_over_0.5_Å": "11 O, 6 In and 1 Zn", "bonds_broken": "11 In–O and 1 Zn–O", "bonds_made": "12 In–O and 1 Zn–O"}, "saddle": {"its_unstable_mode_moves_most": "O", "hydrogen": [{"nearest_O_Å": 0.992, "next_O_Å": 1.81, "between_those_O_Å": 2.58, "nearest_O's_metals": "In at 2.20 Å (5 O), In at 2.21 Å (5 O), In at 2.22 Å (6 O)", "Bader_charge_e": 0.6}], "moving_O's_metals": "Zn at 1.92 Å (4 O), In at 2.13 Å (5 O)", "atoms_within_3.5_Å_of_the_moving_O_xyz": "O 0.00 0.00 0.00; H 1.76 0.43 0.06; Zn 0.41 -0.09 -1.88; In 1.06 -1.46 1.14; O 2.57 -0.10 0.27; In -1.28 2.33 -0.73; O -2.77 0.42 0.46; In -2.35 -1.57 0.53; O -0.57 -2.81 0.86; O -0.57 1.54 -2.52; O 0.20 -1.89 -2.56; O -1.45 -0.40 2.96", "imaginary_wavenumber_cm⁻¹": 62}, "end": {"hydrogen_is": "a hydroxyl", "hydrogen": [{"nearest_O_Å": 0.969, "next_O_Å": 2.43, "between_those_O_Å": 3.25, "nearest_O's_metals": "In at 2.15 Å (5 O), In at 2.18 Å (6 O)", "Bader_charge_e": 0.57}]}, "end_over_the_start_eV": {"r²SCAN": 0.21, "HSE06": 0.34, "DD-PBE0": 0.33, "HISS": 0.56}, "barrier_eV": {"r²SCAN": 0.82, "HSE06": 0.93, "DD-PBE0": 0.93, "HISS": 1.06, "HSE06, relaxed": 0.95}, "barrier's_range_across_methods": {"eV": 0.24, "percent_of_their_mean": 25}, "zero-point_change_eV": -0.02, "other_saddles_that_slow_it": [{"over_r²SCAN's_highest_eV": {"r²SCAN": -0.01, "HSE06": -0.02, "DD-PBE0": -0.02, "HISS": -0.02}, "imaginary_wavenumber_cm⁻¹": 49, "zero-point_change_eV": -0.02, "prefactor_THz": {"100 °C": 11.0, "250 °C": 10.0, "400 °C": 9.9}}], "rates": {"100 °C": {"prefactor_THz": 4.6, "log10_of_the_rate_per_second": {"r²SCAN": 1.4, "HSE06": 0.0, "DD-PBE0": 0.0, "HISS": -1.8, "HSE06, relaxed": -0.2}, "range_in_decades": 3.2, "H's_rate_over_D's": 1.0}, "250 °C": {"prefactor_THz": 4.1, "log10_of_the_rate_per_second": {"r²SCAN": 4.5, "HSE06": 3.5, "DD-PBE0": 3.6, "HISS": 2.3, "HSE06, relaxed": 3.4}, "range_in_decades": 2.3, "H's_rate_over_D's": 1.0}, "400 °C": {"prefactor_THz": 3.7, "log10_of_the_rate_per_second": {"r²SCAN": 6.3, "HSE06": 5.5, "DD-PBE0": 5.5, "HISS": 4.5, "HSE06, relaxed": 5.4}, "range_in_decades": 1.8, "H's_rate_over_D's": 1.0}}, "notes": ["At the end, relaxing in HSE06 led to another structure, with a move of 0.7 Å, so that has no value.", "Its rates, and H's over D's (in r²SCAN), count the other saddle given too, while the barrier and the prefactor beside them are those of r²SCAN's highest alone. A height over it is from single points at both saddles, as the search left them, with spin tested only at a narrow gap. Relaxed HSE06 takes HSE06's."]}, {"hop": "the proton moves to another O", "saddles_on_the_way": 1, "H_moves_Å": [1.56], "film's_change": {"furthest_move": "O by 1.10 Å", "move_over_0.5_Å": "4 O", "bonds_broken": "1 In–O", "bonds_made": "2 In–O"}, "saddle": {"its_unstable_mode_moves_most": "H", "hydrogen": [{"nearest_O_Å": 1.202, "next_O_Å": 1.29, "between_those_O_Å": 2.48, "nearest_O's_metals": "In at 2.11 Å (5 O), In at 2.18 Å (5 O), In at 2.45 Å (6 O)", "Bader_charge_e": 0.61}], "atoms_within_3.5_Å_of_the_moving_H_xyz": "H 0.00 0.00 0.00; O -0.05 0.51 1.09; O -0.19 -0.58 -1.13; In -2.49 0.27 0.99; In -1.36 1.21 -2.00; In 1.00 -2.57 -0.26; In 0.03 -1.03 2.64; In 1.28 2.12 1.41; O -1.73 -1.50 1.76; O -2.19 1.87 -0.28; O 2.45 -1.47 -1.15; Zn 0.42 -1.06 -2.97; O 1.45 -2.25 1.74; O 2.86 0.60 1.34; O -3.04 -0.79 -0.83; O 2.36 1.84 -1.35", "imaginary_wavenumber_cm⁻¹": 1042}, "end": {"hydrogen_is": "a hydroxyl", "hydrogen": [{"nearest_O_Å": 0.993, "next_O_Å": 1.89, "between_those_O_Å": 2.86, "nearest_O's_metals": "In at 2.13 Å (5 O), In at 2.20 Å (5 O), In at 2.57 Å (6 O)", "Bader_charge_e": 0.6}]}, "end_over_the_start_eV": {"r²SCAN": 0.73, "HSE06": 0.78, "DD-PBE0": 0.78, "HISS": 0.87}, "barrier_eV": {"r²SCAN": 0.92, "HSE06": 0.99, "DD-PBE0": 1.0, "HISS": 1.14, "HSE06, relaxed": 0.96}, "barrier's_range_across_methods": {"eV": 0.22, "percent_of_their_mean": 22}, "zero-point_change_eV": -0.16, "rates": {"100 °C": {"prefactor_THz": 3200.0, "log10_of_the_rate_per_second": {"r²SCAN": 3.0, "HSE06": 2.1, "DD-PBE0": 2.1, "HISS": 0.0, "HSE06, relaxed": 2.5}, "range_in_decades": 3.0, "H's_rate_over_D's": 3.1}, "250 °C": {"prefactor_THz": 920.0, "log10_of_the_rate_per_second": {"r²SCAN": 6.1, "HSE06": 5.4, "DD-PBE0": 5.4, "HISS": 3.9, "HSE06, relaxed": 5.7}, "range_in_decades": 2.1, "H's_rate_over_D's": 2.5}, "400 °C": {"prefactor_THz": 480.0, "log10_of_the_rate_per_second": {"r²SCAN": 7.8, "HSE06": 7.2, "DD-PBE0": 7.2, "HISS": 6.1, "HSE06, relaxed": 7.5}, "range_in_decades": 1.6, "H's_rate_over_D's": 2.1}}, "notes": ["At the end, relaxing in HSE06 led to another structure, with a move of 0.7 Å, so that has no value."]}, {"hop": "the proton moves to another O", "saddles_on_the_way": 4, "at_the_highest": "H turns on its O", "H_moves_Å": [3.19], "film's_change": {"furthest_move": "O by 1.16 Å", "move_over_0.5_Å": "2 O", "bonds_broken": "2 In–O", "bonds_made": "2 In–O"}, "saddle": {"its_unstable_mode_moves_most": "H", "hydrogen": [{"nearest_O_Å": 0.966, "next_O_Å": 2.33, "between_those_O_Å": 2.66, "nearest_O's_metals": "In at 2.04 Å (4 O), In at 2.20 Å (6 O)", "Bader_charge_e": 0.57}], "atoms_within_3.5_Å_of_the_moving_H_xyz": "H 0.00 0.00 0.00; O -0.87 0.37 -0.20; O -0.15 -0.07 2.32; In -1.02 0.31 -2.24; In -2.03 -0.90 1.16; In 1.75 0.96 1.79; O 0.07 -2.63 -1.19; O 0.57 2.61 1.31; O 2.76 0.66 -1.33; O 2.74 -0.84 1.33; O -0.34 2.28 -2.17; O -2.64 -1.84 -0.66; O -1.12 -2.70 1.68; In -1.18 2.09 2.42", "imaginary_wavenumber_cm⁻¹": 150}, "end": {"hydrogen_is": "a hydroxyl", "hydrogen": [{"nearest_O_Å": 1.016, "next_O_Å": 1.58, "between_those_O_Å": 2.59, "nearest_O's_metals": "In at 2.05 Å (4 O), In at 2.17 Å (6 O), In at 2.40 Å (6 O)", "Bader_charge_e": 0.62}]}, "end_over_the_start_eV": {"r²SCAN": 0.65, "HSE06": 0.6, "DD-PBE0": 0.61, "HISS": 0.6, "HSE06, relaxed": 0.59}, "barrier_eV": {"r²SCAN": 1.15, "HSE06": 1.08, "DD-PBE0": 1.09, "HISS": 1.07, "HSE06, relaxed": 1.09}, "barrier's_range_across_methods": {"eV": 0.07, "percent_of_their_mean": 7}, "zero-point_change_eV": 0.01, "rates": {"100 °C": {"prefactor_THz": 4.5, "log10_of_the_rate_per_second": {"r²SCAN": -2.8, "HSE06": -2.0, "DD-PBE0": -2.1, "HISS": -1.8, "HSE06, relaxed": -2.0}, "range_in_decades": 1.0, "H's_rate_over_D's": 1.1}, "250 °C": {"prefactor_THz": 5.0, "log10_of_the_rate_per_second": {"r²SCAN": 1.7, "HSE06": 2.2, "DD-PBE0": 2.2, "HISS": 2.4, "HSE06, relaxed": 2.2}, "range_in_decades": 0.7, "H's_rate_over_D's": 1.1}, "400 °C": {"prefactor_THz": 5.2, "log10_of_the_rate_per_second": {"r²SCAN": 4.1, "HSE06": 4.6, "DD-PBE0": 4.6, "HISS": 4.7, "HSE06, relaxed": 4.6}, "range_in_decades": 0.6, "H's_rate_over_D's": 1.1}}}, {"hop": "the proton moves to another O", "saddles_on_the_way": 4, "at_the_highest": "H turns on its O", "H_moves_Å": [5.15], "film's_change": {"furthest_move": "O by 1.27 Å", "move_over_0.5_Å": "2 O and 1 In", "bonds_broken": "3 In–O", "bonds_made": "3 In–O and 1 Zn–O"}, "saddle": {"its_unstable_mode_moves_most": "H", "hydrogen": [{"nearest_O_Å": 0.98, "next_O_Å": 1.95, "between_those_O_Å": 2.76, "nearest_O's_metals": "In at 2.16 Å (6 O), In at 2.27 Å (5 O), In at 2.34 Å (6 O)", "Bader_charge_e": 0.58}], "atoms_within_3.5_Å_of_the_moving_H_xyz": "H 0.00 0.00 0.00; O -0.17 0.55 -0.79; O 1.16 0.02 1.56; In 1.69 1.43 -0.15; In -2.27 -0.11 -0.22; O -1.59 -0.97 1.61; O -1.66 -1.41 -1.74; O -1.00 1.96 1.73; O 2.78 -0.10 -1.03; In -0.63 0.32 2.97; In 1.33 -2.06 1.97; O 1.46 -2.79 -0.06; In -1.07 2.57 -1.59; In -0.23 -2.95 -1.55; O 0.84 3.19 -0.79; O -2.90 1.79 -0.62", "imaginary_wavenumber_cm⁻¹": 105}, "end": {"hydrogen_is": "a hydroxyl", "hydrogen": [{"nearest_O_Å": 1.03, "next_O_Å": 1.47, "between_those_O_Å": 2.48, "nearest_O's_metals": "In at 2.12 Å (5 O), In at 2.15 Å (5 O), In at 2.15 Å (6 O)", "Bader_charge_e": 0.62}]}, "end_over_the_start_eV": {"r²SCAN": 1.02, "HSE06": 0.94, "DD-PBE0": 0.95, "HISS": 0.92, "HSE06, relaxed": 0.95}, "barrier_eV": {"r²SCAN": 1.42, "HSE06": 1.44, "DD-PBE0": 1.44, "HISS": 1.49, "HSE06, relaxed": 1.45}, "barrier's_range_across_methods": {"eV": 0.07, "percent_of_their_mean": 5}, "zero-point_change_eV": -0.02, "rates": {"100 °C": {"prefactor_THz": 1.4, "log10_of_the_rate_per_second": {"r²SCAN": -7.0, "HSE06": -7.3, "DD-PBE0": -7.3, "HISS": -8.0, "HSE06, relaxed": -7.4}, "range_in_decades": 1.0, "H's_rate_over_D's": 1.2}, "250 °C": {"prefactor_THz": 1.3, "log10_of_the_rate_per_second": {"r²SCAN": -1.5, "HSE06": -1.7, "DD-PBE0": -1.8, "HISS": -2.3, "HSE06, relaxed": -1.8}, "range_in_decades": 0.7, "H's_rate_over_D's": 1.2}, "400 °C": {"prefactor_THz": 1.3, "log10_of_the_rate_per_second": {"r²SCAN": 1.5, "HSE06": 1.3, "DD-PBE0": 1.3, "HISS": 0.9, "HSE06, relaxed": 1.3}, "range_in_decades": 0.6, "H's_rate_over_D's": 1.1}}}]}, {"charge": "−1", "start": {"hydrogen_is": "H on metal", "hydrogen": [{"nearest_O_Å": 2.639, "its_metals": "In at 1.77 Å (5 O), In at 1.89 Å (5 O)", "Bader_charge_e": -0.41}]}, "search": "22 relaxations at neighbouring places, 13 NEBs and 21 saddles", "ionising": "It can give electrons to the conduction band, as it becomes a hydroxyl. In r²SCAN the lowest such way found has its top 0.63 eV over the start. That is only an upper bound, and has no rate, since the band lies well over its true edge at this k-point. That way is lower than any hop that was found at this charge, so in r²SCAN it would probably ionise first.", "hops": [{"hop": "from H on metal to a hydroxyl", "saddles_on_the_way": 1, "H_moves_Å": [2.12], "film's_change": {"furthest_move": "In by 0.64 Å", "move_over_0.5_Å": "1 In", "bonds_broken": "2 In–O", "bonds_made": "3 In–O"}, "saddle": {"its_unstable_mode_moves_most": "H", "hydrogen": [{"nearest_O_Å": 1.475, "its_metals": "In at 2.04 Å (5 O), In at 2.09 Å (4 O)", "Bader_charge_e": -0.05}], "atoms_within_3.5_Å_of_the_moving_H_xyz": "H 0.00 0.00 0.00; O 1.42 0.33 -0.23; In -1.44 -0.68 1.27; In -1.26 1.13 -1.23; O -0.02 -1.14 -2.15; In 1.31 1.95 1.12; O 0.03 0.74 2.51; O -0.25 2.78 -0.09; In 1.64 0.10 -2.43; In 2.90 -0.69 0.86; O 0.32 1.77 -2.56; O 2.11 -2.49 -0.02; O -0.33 -2.18 2.46; In 0.42 -3.01 -1.32; O -2.16 -2.50 0.32; O -2.91 0.04 -1.88", "imaginary_wavenumber_cm⁻¹": 1230}, "end": {"hydrogen_is": "a hydroxyl", "hydrogen": [{"nearest_O_Å": 0.989, "next_O_Å": 1.74, "between_those_O_Å": 2.64, "nearest_O's_metals": "In at 2.12 Å (5 O), In at 2.15 Å (6 O)", "Bader_charge_e": 0.6}], "trapped_electrons": {"of_the_highest_filled_level": "In with 5 O has 19% (and gains 0.56 e), In with 5 O has 12% (and gains 0.32 e)", "closest_of_those_metals": "In–In at 2.95 Å, against 3.72 in the perfect film"}}, "end_over_the_start_eV": {"r²SCAN": -0.42, "HSE06": -0.39, "DD-PBE0": -0.37, "HISS": -0.05, "HSE06, relaxed": -0.43}, "barrier_eV": {"r²SCAN": 0.76, "HSE06": 0.84, "DD-PBE0": 0.83, "HISS": 1.11}, "barrier's_range_across_methods": {"eV": 0.34, "percent_of_their_mean": 39}, "zero-point_change_eV": -0.1, "rates": {"100 °C": {"prefactor_THz": 1100.0, "log10_of_the_rate_per_second": {"r²SCAN": 4.7, "HSE06": 3.8, "DD-PBE0": 3.8, "HISS": 0.1}, "range_in_decades": 4.7, "H's_rate_over_D's": 3.9}, "250 °C": {"prefactor_THz": 320.0, "log10_of_the_rate_per_second": {"r²SCAN": 7.2, "HSE06": 6.5, "DD-PBE0": 6.5, "HISS": 3.8}, "range_in_decades": 3.3, "H's_rate_over_D's": 2.3}, "400 °C": {"prefactor_THz": 200.0, "log10_of_the_rate_per_second": {"r²SCAN": 8.6, "HSE06": 8.0, "DD-PBE0": 8.1, "HISS": 6.0}, "range_in_decades": 2.6, "H's_rate_over_D's": 1.9}}, "notes": ["At the saddle, relaxing in HSE06 led to another structure, with a move of 0.6 Å, so that has no value.", "At the end, in r²SCAN and HSE06, the highest filled level lies over the conduction edge or within 0.3 eV of it, so in a larger cell the band may take its electrons."]}, {"hop": "H moves among the metals", "saddles_on_the_way": 1, "H_moves_Å": [4.22], "film's_change": {"furthest_move": "O by 1.12 Å", "move_over_0.5_Å": "3 O and 1 Zn", "bonds_broken": "2 In–O and 2 Zn–O", "bonds_made": "2 In–O and 1 Zn–O"}, "saddle": {"its_unstable_mode_moves_most": "H", "hydrogen": [{"nearest_O_Å": 2.225, "its_metals": "In at 1.78 Å (5 O)", "Bader_charge_e": -0.37}], "atoms_within_3.5_Å_of_the_moving_H_xyz": "H 0.00 0.00 0.00; In 0.88 0.20 1.54; O -1.04 -1.77 -0.87; O -0.15 1.01 -2.15; O 0.24 2.30 0.90; In 1.25 -2.20 -0.18; O 0.17 -1.99 1.62; Zn -1.62 2.11 0.23; O 2.58 -0.69 0.35; In 1.03 2.40 -1.03; In -1.85 -0.37 -2.26; In -2.04 -1.98 1.00; O -2.87 1.20 -0.97; O -0.23 0.70 3.26; O -2.41 -0.46 2.38; O 2.49 1.24 -2.05", "imaginary_wavenumber_cm⁻¹": 225}, "end": {"hydrogen_is": "H on metal", "hydrogen": [{"nearest_O_Å": 2.594, "its_metals": "Zn at 1.63 Å (4 O), In at 2.02 Å (5 O)", "Bader_charge_e": -0.44}]}, "end_over_the_start_eV": {"r²SCAN": 0.85, "HSE06": 0.83, "DD-PBE0": 0.83, "HISS": 0.83, "HSE06, relaxed": 0.83}, "barrier_eV": {"r²SCAN": 1.64, "HSE06": 1.69, "DD-PBE0": 1.69, "HISS": 1.86, "HSE06, relaxed": 1.68}, "barrier's_range_across_methods": {"eV": 0.22, "percent_of_their_mean": 13}, "zero-point_change_eV": -0.04, "rates": {"100 °C": {"prefactor_THz": 120.0, "log10_of_the_rate_per_second": {"HSE06": -8.7, "DD-PBE0": -8.7, "HISS": -11.0, "HSE06, relaxed": -8.6}, "range_in_decades": 2.5, "H's_rate_over_D's": 1.4}, "250 °C": {"prefactor_THz": 100.0, "log10_of_the_rate_per_second": {"HSE06": -2.3, "DD-PBE0": -2.3, "HISS": -3.9, "HSE06, relaxed": -2.2}, "range_in_decades": 1.7, "H's_rate_over_D's": 1.3}, "400 °C": {"prefactor_THz": 96.0, "log10_of_the_rate_per_second": {"HSE06": 1.3, "DD-PBE0": 1.3, "HISS": 0.0, "HSE06, relaxed": 1.4}, "range_in_decades": 1.4, "H's_rate_over_D's": 1.2}}, "notes": ["At the saddle, in r²SCAN, the highest filled level lies over the conduction edge or within 0.3 eV of it, so in a larger cell the band may take its electrons."]}]}], "note_on_the_runs": "A run of rough relaxations has up to four, with the time of all and the steps of the longest.", "run_times": ["rough r²SCAN relaxations of a search, in our DFT code, 10 runs (175 atoms): 91 to 412 s each on 8 vCPUs (AMD EPYC).", "rough r²SCAN bands, with their saddles and descents, in our DFT code, 37 runs (175 atoms): 116 to 4,630 s each on 8 vCPUs (AMD EPYC, Intel Xeon).", "rough r²SCAN relaxations of a search, in our DFT code (175 atoms): 311 s on 4 vCPUs (AMD EPYC).", "rough r²SCAN bands, with their saddles and descents, in our DFT code, 10 runs (175 atoms): 765 to 2,265 s each on 4 vCPUs (AMD EPYC, Intel Xeon).", "a rough r²SCAN saddle and its descents, in our DFT code, 2 runs (175 atoms): 500 to 611 s each on 4 vCPUs (AMD EPYC).", "r²SCAN saddle search and single point, in our DFT code, 7 runs (175 atoms): 226 to 798 s each on 8 vCPUs (AMD EPYC, Intel Xeon).", "single points in HSE06, DD-PBE0, HISS, with the search for lower states, in our DFT code, 12 runs (175 atoms): 40 to 112 s each on one H100.", "HSE06 saddle search and single point, in our DFT code, 6 runs (175 atoms): 33 to 83 s each on one H100.", "r²SCAN relaxation and single point, in our DFT code, 6 runs (175 atoms): 180 to 591 s each on 8 vCPUs (AMD EPYC, AMD EPYC 9755, Intel Xeon).", "HSE06 relaxation and single point, in our DFT code, 6 runs (175 atoms): 24 to 30 s each on one H100.", "the whole cell's rough r²SCAN force constants, by finite differences, in our DFT code, 9 runs (175 atoms): 214 to 248 s each on one H100.", "single points in r²SCAN, HSE06, DD-PBE0, HISS, with the search for lower states, in our DFT code, 2 runs (175 atoms): 49 to 58 s each on one H100."]}